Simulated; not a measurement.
{"formula": "LuAg4", "space_group": "I4/m", "property": "orbital make-up of the electronic states", "method": {"name": "r²SCAN, with Löwdin's projections of the states", "program": "our DFT code", "known_error": "In our tests on 61 crystals, our DFT code and VASP agreed within 0.05 eV on a centre and 1 point on a share nine times in ten, but another choice of orbitals often changes a share by 10 to 60% of itself, and typically moves a centre by 0.1 eV, or by 0.3 for an early metal's d and 0.7 for a metal's p."}, "notes": ["Our DFT code projects the states on free atoms' orbitals, made orthogonal by Löwdin's method, and our own script averages over energy, so counts and shares are approximate.", "A shell's centre is the mean energy of the middle 80% of its filled states, over all its element's atoms, and its marks are the means around their 10% and 90% points. Its count includes its share of the bonds, so a formally empty shell has one too.", "Energies are from the Fermi level, and states are counted down to −12 eV, or −17 for Lu 5d. A shell may have gaps between its marks, so its centre is a mean and needn't be a level. Weight in a distant band can pull a mark far out, and the centre too.", "Densities of states are of both spins, and are converged to about 5%, except beside narrow peaks and in dips. Those at the Fermi level are averaged over about 0.1 eV, so beside a steep edge they take in its tail.", "The d shell of Lu is wide enough to take in part of the neighbours' states, so its weight in the filled states and at the Fermi level can be too high.", "r²SCAN puts Lu's filled 4f levels too high, so their centre is too shallow.", "These states are calculated without spin–orbit coupling, which would split Lu 4f."], "caution": "Some of these results are doubtful; see the notes after them.", "structure": {"cell": {"a": 6.707, "c": 4.137}, "sites": [["Lu", "2a", 0, 0, 0], ["Ag", "8h", 0.1964, 0.4023, 0]], "relaxed_in": "r²SCAN", "starting_structure": "a measured one from the Crystallography Open Database"}, "values": {"filled_shells": {"Lu 5d": {"electrons_per_atom": 2.4, "centre_eV": -2.66, "lower_mark_eV": -6.1, "upper_mark_eV": -0.3}, "Lu 4f": {"electrons_per_atom": 14.0, "centre_eV": -5.37, "lower_mark_eV": -5.5, "upper_mark_eV": -5.2}, "Ag 4d": {"electrons_per_atom": 9.8, "centre_eV": -5.11, "lower_mark_eV": -6.2, "upper_mark_eV": -4.0}}, "states_at_the_fermi_level_per_eV_per_atom": 0.32, "mean_states_per_eV_per_atom_in_ranges_from_the_fermi_level": {"−1.5 to 0 eV": 0.34, "−0.3 to 0 eV": 0.35, "0 to 0.3 eV": 0.26, "0 to 1.5 eV": 0.29}, "shares_at_the_fermi_level_percent": {"Lu 5d": 48, "Ag 4d": 8, "the rest": 43}, "states_at_the_fermi_level_per_eV_per_atom_of_its_element": {"Lu 5d": 0.77, "Lu 4f": 0.001, "Ag 4d": 0.032}}, "ground_state": {"method": "r²SCAN", "program": "our DFT code", "energy_above_hull_meV_per_atom": 0, "magnetic_order": "none"}, "notes_on_the_results": {"notes": ["Within 1.5 eV of the Fermi level the density of states, per eV and atom and averaged over about 0.1 eV, is highest (0.69) at the upper end of that range. Within 1.5 eV of the Fermi level it is lowest (0.17) at +0.75 eV.", "The rest of the states lies in shells that aren't named, such as most elements' outer s, or in no orbital, as between the atoms. At the Fermi level it is so large that the named shells are a poor description. Most metals' empty p shells aren't projected on, so their neighbours' counts and shares take in part of that weight."]}, "run_times": {"this_property": ["Our DFT code, r²SCAN single point with density of states (5 atoms, 10×10×10 k-mesh, 19×19×19 k-mesh for the density of states): 26 s on 16 vCPUs (AMD EPYC)."]}}